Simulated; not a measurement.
{"formula": "C6H6KNaO7", "space_group": "P-1", "property": "Seebeck coefficient against doping and temperature", "of": {"carriers": "holes"}, "method": {"name": "Boltzmann equation at a constant relaxation time, on HSE06's bands with spin–orbit coupling, as our own script fitted them to its levels and r²SCAN's", "program": "The DFT code and BoltzTraP2 26.3.1", "known_error": "In our only tests with gaps over 1 eV in r²SCAN, on three oxides and TiCoSb, whose gaps reach 2.2 eV, it fell short of all 14 measured coefficients, typically by a third. Our checks add no k-points between the lines that a note describes, so a value can occasionally be off by several times what they show, above all where many bands cross near an edge, as in a supercell."}, "notes": ["Each mass is that of one parabolic band with as many holes and the same conductivity or Seebeck coefficient.", "While one sign of carrier conducts, the coefficient depends on how the relaxation time changes with energy, and not on its length. The second set of values has scattering in proportion to the density of states, which in doped crystals missed measurements by more, nearly always falling short, and sometimes had the wrong sign.", "The highest power factor is sought among the dopings of 10¹⁷ to 10²¹ per cm³ that give the coefficient the carriers' own sign, and leave the Fermi level within 0.5 eV of the gap.", "Doping only moves the Fermi level in the static crystal's bands, which is crude at 10²¹ per cm³. Phonon drag and polarons are left out, and whether the crystal can be so doped or so heated isn't calculated.", "The remaining notes are on the crystal's structure and ground state.", "The gap in r²SCAN+rVV10 is typically 20 to 30% too narrow, by our tests."], "caution": "Some of these results are doubtful; see the notes after them.", "values": {"net_doping_per_cm3": [1e+18, 1e+19, 1e+20, 1e+21], "seebeck_coefficient_microvolt_per_K": {"300 K": [750, 551, 352, 143], "600 K": [770, 572, 373, 167], "900 K": [792, 593, 394, 192]}, "seebeck_coefficient_with_scattering_by_density_of_states_microvolt_per_K": {"300 K": [762, 564, 365, 158], "600 K": [779, 580, 381, 174], "900 K": [797, 599, 400, 197]}, "seebeck_coefficient_by_axis_microvolt_per_K": {"best conducting": {"300 K": [750, 551, 352, 142], "600 K": [768, 569, 370, 163], "900 K": [788, 590, 391, 188]}, "second": {"300 K": [730, 532, 333, 132], "600 K": [800, 601, 404, null], "900 K": [null, null, null, null]}, "third": {"300 K": [null, null, null, null], "600 K": [null, null, null, null], "900 K": [831, 633, 434, 235]}}, "conductivity_over_relaxation_time_1e18_per_ohm_m_s": {"300 K": [0.011, 0.11, 1.1, 10], "600 K": [0.0081, 0.081, 0.8, 7.3], "900 K": [0.0062, 0.062, 0.61, 5.6]}, "conductivity_over_relaxation_time_by_axis_1e18_per_ohm_m_s": {"best conducting": {"300 K": [0.031, 0.31, 3.1, 30], "600 K": [0.023, 0.23, 2.3, 21], "900 K": [0.017, 0.17, 1.7, 15]}, "second": {"300 K": [0.0009, 0.009, 0.088, 0.76], "600 K": [0.00069, 0.0069, 0.068, null], "900 K": [null, null, null, null]}, "third": {"300 K": [null, null, null, null], "600 K": [null, null, null, null], "900 K": [0.00057, 0.0057, 0.056, 0.54]}}, "fermi_level_below_the_valence_band_top_eV": {"300 K": [-0.17, -0.12, -0.05, 0.02], "600 K": [-0.39, -0.27, -0.15, -0.02], "900 K": [-0.61, -0.44, -0.26, -0.06]}, "conductivity_mass_in_electron_masses": {"300 K": [2.6, 2.6, 2.6, 2.7], "600 K": [3.5, 3.5, 3.5, 3.8], "900 K": [4.6, 4.6, 4.6, 5.1]}, "seebeck_mass_in_electron_masses": {"300 K": [7.3, 7.3, 7.1, 5.7], "600 K": [4.3, 4.3, 4.2, 3.6], "900 K": [3.4, 3.4, 3.3, 3.0]}, "highest_power_factor_over_relaxation_time_1e10_W_per_m_K2_s": {"300 K": 23, "600 K": 21, "900 K": 21}, "doping_at_that_power_factor_per_cm3": {"300 K": 6e+20, "600 K": 7e+20, "900 K": 9e+20}, "seebeck_coefficient_at_that_power_factor_microvolt_per_K": {"300 K": 191, "600 K": 199, "900 K": 199}, "gap_of_these_bands_eV": 6.5}, "structure": {"cell": {"a": 5.808, "b": 8.194, "c": 10.039, "alpha": 72.94, "beta": 76.57, "gamma": 71.22}, "sites": [["K", "2i", 0.1904, 0.2036, 0.7125], ["Na", "2i", 0.2645, 0.8768, 0.5531], ["H", "1a", 0, 0, 0], ["H", "1h", 0.5, 0.5, 0.5], ["H", "2i", 0.0928, 0.5966, 0.6584], ["H", "2i", 0.2002, 0.3861, 0.0022], ["H", "2i", 0.412, 0.6375, 0.8305], ["H", "2i", 0.3655, 0.558, 0.0981], ["H", "2i", 0.4351, 0.2019, 0.0668], ["C", "2i", 0.0892, 0.1518, 0.107], ["C", "2i", 0.2143, 0.3456, 0.2229], ["C", "2i", 0.2431, 0.275, 0.0933], ["C", "2i", 0.2517, 0.1899, 0.354], ["C", "2i", 0.4079, 0.533, 0.3073], ["C", "2i", 0.4046, 0.451, 0.1916], ["O", "2i", 0.0259, 0.5385, 0.7525], ["O", "2i", 0.0421, 0.8975, 0.7818], ["O", "2i", 0.1114, 0.1044, 0.9919], ["O", "2i", 0.0817, 0.1971, 0.4588], ["O", "2i", 0.3541, 0.6947, 0.2919], ["O", "2i", 0.4451, 0.0663, 0.349], ["O", "2i", 0.4796, 0.419, 0.4222]], "relaxed_in": "r²SCAN+rVV10", "starting_structure": "a measured one from the Crystallography Open Database"}, "ground_state": {"method": "r²SCAN+rVV10", "program": "dft", "energy_above_hull_meV_per_atom": 121, "magnetic_order": "none"}, "notes_on_the_results": {"notes": ["The bands are r²SCAN's, corrected by a fit to HSE06's own levels at 37 k-points. Near the edges the fit misses a point that is left out of it by about 2 meV, on average.", "The bands have a gap of 6.50 eV, against a gap of 5.18 eV in r²SCAN with spin–orbit coupling.", "Within 0.3 eV of their top, the valence bands have maxima at the zone-boundary point k = (0, 0.5, 0.5) (one valley) and at a point near k = (−0.36, 0.31, 0.31) (2 valleys, 0.12 eV lower). Here k is in the reciprocal axes of the conventional cell. Valleys with a barrier of under 15 meV between them count as one. Where two bands cross, the interpolation can make the crossing look like a valley.", "The sums count the calculated bands' states within 1.2 eV of the band edges, with BoltzTraP2's limit on the Fermi function's argument (fd._FD_XMAX) set to 60. For the second set, our script finds the mean squared velocity at each energy in bins of 0.005 meV, on up to eight randomly shifted k-meshes.", "BoltzTraP2 interpolated the bands from 813 k-points that symmetry leaves distinct, and misses further points near the edges by about 1 meV. The crystal's lattice planes lie up to 9.5 Å apart, so each k-point near a band edge was put on a line of 12 across the zone, at right angles to those planes. As a check, the sums were repeated with lines of half as many, and with a Fourier series that is smoother from one line to the next, each time with other random shifts. That changes the given tables of Seebeck coefficients and conductivities by 5% or less, with a coefficient's size taken as at least 86 μV/K and at most 500. Any that it changes by over 5%, or doesn't give, is null, as is an axis's coefficient wherever its conductivity is. So is any mass or power factor that rests on one, or itself changes by over 10%, or whose best doping isn't settled. The values along an axis are null wherever it conducts under 2% as well as the best, since the fit's errors of a few meV can exceed the bands' own dispersion along it.", "The values without an axis are for grains of all orientations side by side. In so low a symmetry the axes are the conductivity's principal ones, which are found anew at each doping and temperature. It can conduct under 5% as well along the second and along the third as it does at best, so the coefficient there is of little use.", "The remaining notes are on the crystal's structure and ground state.", "Its volume ends 5% smaller than in the measured structure from which it began."]}, "run_times": {"this_property": ["r²SCAN single point, 2 runs (42 atoms): 10 s (24 k-points) and 21 s (105 k-points) on 16 vCPUs (AMD EPYC).", "r²SCAN single point with band energies, 3 runs (42 atoms, 24 k-points): from 13 s (bands at 30 k-points) to 20 s (bands at 75 k-points) on 16 vCPUs (AMD EPYC), summing to 52 s.", "r²SCAN+SOC single point with band energies, 7 runs (42 atoms, 24 k-points): from 11 s (bands at 8 k-points) to 94 s (bands at 75 k-points) on 16 vCPUs, summing to 6.4 min.", "Gaussian-process model of a hybrid's correction to the bands, 3 runs: 2 to 3 s each on 4 vCPUs (AMD EPYC), summing to 8 s.", "HSE06+SOC single point with band energies, 4 runs (42 atoms, 12 k-points, light settings): from 73 s (bands at 6 k-points) to 2.7 min (bands at 9 k-points) on 32 vCPUs (Intel Xeon), summing to 7.4 min.", "r²SCAN+SOC single point with band energies, 7 runs (42 atoms, 24 k-points): from 68 s to 5.4 min (both of those: bands at 72 k-points) on 16 vCPUs (Intel Xeon), summing to 18 min.", "BoltzTraP2, band interpolation and Boltzmann transport, 3 runs (42 atoms, 20 bands): from 30 s (813 irreducible k-points) to 32 s (408 irreducible k-points) on 4 vCPUs (AMD EPYC), summing to 93 s.", "BoltzTraP2, band interpolation and search for valleys (42 atoms, 20 bands, 312 irreducible k-points): 3 s on 4 vCPUs (AMD EPYC).", "Together these used 11 vCPU-hours."]}}